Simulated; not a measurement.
{"formula": "CaZn2Sb2", "space_group": "P-3m1", "property": "lattice thermal conductivity", "of": {"temperature_K": 300}, "method": {"name": "the phonons' Boltzmann equation with three-phonon, four-phonon and isotope scattering, and wave-like tunnelling between branches, on forces from r²SCAN+rVV10", "program": "The DFT code, phono3py 4.13 and FourPhonon 1.3, with our own scripts for the force constants", "known_error": "In our test of r²SCAN near 300 K on 44 crystals that are bonded in three dimensions, it lay typically 13% above single crystals' measured values and 50% above polycrystals', and one in ten was off by a factor of 2."}, "notes": ["The conductivity is a mean over directions, for the perfect lattice as it is at 0 K, whether or not that survives to this temperature.", "The force constants were fitted to the forces in 114 randomly displaced supercells, without the long-range forces of Born charges, for which the crystal's gap in r²SCAN+rVV10 is too narrow.", "The strongest bonds set the cubic forces' share, which says little of a loosely held atom.", "The carriers' medians are weighted by the heat that each mode carries, and that of the free path needn't be the product of the other two. These medians follow whichever modes still carry the heat, so more scattering can raise them.", "The carriers' speed along a direction is only its part that way, and the figures that name no direction are of the mean.", "Branches are counted from the lowest at each wavevector.", "The phonons' mesh has 2,601 wavevectors, and a listed mode's share of the heat is that of all its equivalent wavevectors together. The modes nearest Γ also stand for the longer waves that the mesh misses, so their shares, and those of the lowest frequencies, depend on the mesh. The four-phonon rates are sampled at random, so the lifetime and share of a mode that is scattered mostly that way can be far off.", "Tunnelling between branches is in the conductivity, and is left out of the shares of the heat and of the medians.", "The grains' walls are taken to scatter every phonon. The values by axis within one grain have the bulk crystal's tunnelling.", "Wavevectors q are in the reciprocal axes of the conventional cell.", "The values leave out spin–orbit coupling.", "The remaining notes are on the crystal's structure and ground state.", "With spin–orbit coupling a gap in r²SCAN+rVV10 is usually too narrow, so it needn't be nearer the real one than the gap without."], "caution": "Some of these results are doubtful; see the notes after them.", "values": {"conductivity_W_per_m_K": 3.3, "conductivity_by_axis_W_per_m_K": {"a": 4.1, "b": 4.1, "c": 1.6}, "isotopically_pure_conductivity_W_per_m_K": 3.3, "conductivity_in_100_nm_grains_W_per_m_K": 2.4, "conductivity_by_axis_within_one_100_nm_grain_W_per_m_K": {"a": 3.0, "b": 3.0, "c": 1.2}, "frequency_below_which_heat_is_carried_in_100_nm_grains_cm-1": {"50%": 46, "90%": 124}, "percent_of_heat_by_the_lowest_three_branches_in_100_nm_grains": 71, "lattice_thermal_diffusivity_mm2_per_s": 2.1, "isochoric_heat_capacity_MJ_per_m3_K": 1.6, "heat_carriers": {"median_free_path_nm": 29, "median_speed_km_per_s": 2.1, "median_lifetime_ps": 12, "percent_of_heat_capacity_that_carries_half_the_heat": 1.8}, "heat_carriers_along_the_best_direction": {"median_speed_km_per_s": 1.7, "median_lifetime_ps": 13, "percent_of_heat_capacity_that_carries_half_the_heat": 1.0}, "heat_carriers_along_the_worst_direction": {"median_speed_km_per_s": 1.1, "median_lifetime_ps": 10, "percent_of_heat_capacity_that_carries_half_the_heat": 0.78}, "frequency_below_which_heat_is_carried_cm-1": {"50%": 40, "90%": 89}, "percent_of_heat_by_frequency_cm-1": {"0 to 20": 13, "20 to 40": 36, "40 to 60": 27, "60 to 80": 12, "80 to 100": 2, "100 to 120": 1, "120 to 140": 2, "140 to 160": 3, "over 160": 2}, "percent_of_heat_by_branch": {"1": 25, "2": 33, "3": 21, "4": 8, "5": 5, "6": 1, "7 to 15": 9}, "modes_that_carry_the_most_heat": [{"branch": 3, "at": "q = (1/17, 0, 0)", "equivalent_wavevectors": 6, "frequency_cm-1": 22, "speed_km_per_s": 4.3, "lifetime_ps": 52, "percent_of_heat": 4.3}, {"branch": 2, "at": "q = (1/17, 0, 0)", "equivalent_wavevectors": 6, "frequency_cm-1": 13, "speed_km_per_s": 2.4, "lifetime_ps": 130, "percent_of_heat": 3.4}, {"branch": 3, "at": "q = (0, 1/17, 1/9)", "equivalent_wavevectors": 6, "frequency_cm-1": 24, "speed_km_per_s": 3.6, "lifetime_ps": 32, "percent_of_heat": 1.6}, {"branch": 1, "at": "q = (1/17, 0, 1/9)", "equivalent_wavevectors": 6, "frequency_cm-1": 13, "speed_km_per_s": 2.2, "lifetime_ps": 76, "percent_of_heat": 1.6}, {"branch": 2, "at": "q = (1/17, 0, 1/9)", "equivalent_wavevectors": 6, "frequency_cm-1": 17, "speed_km_per_s": 2.4, "lifetime_ps": 53, "percent_of_heat": 1.3}, {"branch": 1, "at": "q = (1/17, 1/17, 1/9)", "equivalent_wavevectors": 12, "frequency_cm-1": 20, "speed_km_per_s": 2.1, "lifetime_ps": 40, "percent_of_heat": 1.2}, {"branch": 2, "at": "q = (1/17, 1/17, 1/9)", "equivalent_wavevectors": 12, "frequency_cm-1": 24, "speed_km_per_s": 2.5, "lifetime_ps": 28, "percent_of_heat": 1.2}, {"branch": 3, "at": "q = (1/17, 1/17, 1/9)", "equivalent_wavevectors": 12, "frequency_cm-1": 38, "speed_km_per_s": 3.5, "lifetime_ps": 14, "percent_of_heat": 1.1}], "heat_capacity_weighted_anharmonic_linewidth_percent_of_frequency": 2.9, "cubic_forces_at_classical_thermal_displacements_percent_of_harmonic": 25, "four_phonon_percent_of_heat_carrying_phonons_scattering": 18, "tunnelling_percent_of_conductivity": 5}, "measured": ["The measured thermal conductivity of the lattice is 2.5 W/(m K), at 302 K (quoted on the web site rsc.org).", "Defects scatter too, so a real sample's value tends to lie below a perfect crystal's.", "Measured: thermal conductivity 2.37 W/(m K) (295 K, less the electrons' part)."], "structure": {"cell": {"a": 4.42, "c": 7.413}, "sites": [["Ca", "1a", 0, 0, 0], ["Zn", "2d", "1/3", "2/3", 0.3684], ["Sb", "2d", "1/3", "2/3", 0.7422]], "relaxed_in": "r²SCAN+rVV10", "starting_structure": "a measured one from the Crystallography Open Database"}, "ground_state": {"method": "r²SCAN+rVV10", "program": "dft", "energy_above_hull_meV_per_atom": 0, "magnetic_order": "none"}, "notes_on_the_results": {"notes": ["The conductivity would be 25% higher without four-phonon scattering, and 5% lower in the relaxation-time approximation.", "Our own correction for the longest sound waves, which phono3py's mesh samples poorly, gives 7% of the conductivity.", "Tunnelling isn't calculated again for the mean values without four-phonon scattering, with one isotope of each element and in grains, but is held at 0.16 W/(m K).", "By the fitted force constants, the lowest optical mode at Γ is 44 cm⁻¹, moving the atoms mostly perpendicular to c, with 61% of its kinetic energy on Sb and 39% on Zn; and the lowest mode of the waves that double the cell, at A, is 6 cm⁻¹, moving the atoms mostly perpendicular to c, with 60% of its kinetic energy on Sb and 31% on Zn. Under 40 cm⁻¹ the fit can be off by tens of cm⁻¹, and can hide a weak instability.", "In its harmonic spectrum, by frozen waves, a mode at Γ or on the zone's boundary is too soft, beside the calculation's noise, to be sure of its frequency or that it's real.", "The remaining notes are on the crystal's structure and ground state.", "In r²SCAN+rVV10, a gap as narrow as this crystal's is often half the real one, or less."]}, "run_times": {"this_property": ["Drawing of randomly displaced supercells: 1 s on 4 vCPUs (AMD EPYC).", "r²SCAN+rVV10 single point, 118 runs: from 8 s (20 atoms, 3×3×3 k-mesh) to 38 s (30 atoms, 4×4×4 k-mesh) on 16 vCPUs (AMD EPYC), summing to 35 min.", "phono3py and FourPhonon, phonon Boltzmann transport with three-phonon scattering and randomly sampled four-phonon processes, after a fit of force constants to given forces (5 atoms, 2,601 three-phonon q-points): 3.0 min on 16 vCPUs (AMD EPYC).", "Together these used 10 vCPU-hours."]}}